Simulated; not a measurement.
{"formula": "Ca4Au3Al", "space_group": "Pmm2", "property": "Bader charges", "method": {"name": "r²SCAN, with Bader's analysis of the density", "program": "our DFT code", "known_error": "In our tests on over 100 crystals, our DFT code's and VASP's mean charges of an element differed by 0.01 e in the median, and by about 0.3 e at most, in perchlorates, where our DFT code's match a calculation with all the electrons."}, "notes": ["Sites are numbered by element in the order of the structure's list, and are given only where an element's atoms differ by 0.05 e or more.", "A Bader charge is not an oxidation state: in a salt it's usually smaller, and in an alloy it also counts how the atoms share the space.", "Our own script averages the atoms' charges, and gives any maximum of the density on a bond between two like atoms of a non-metal or metalloid to those atoms.", "Electrons between the atoms, as in an electride, count as an atom's unless the density has a maximum there.", "The values leave out spin–orbit coupling."], "structure": {"cell": {"a": 4.078, "b": 4.502, "c": 11.271}, "sites": [["Ca", "1a", 0, 0, 0], ["Ca", "1b", 0, 0.5, 0.2995], ["Ca", "1c", 0.5, 0, 0.5074], ["Ca", "1d", 0.5, 0.5, 0.7847], ["Au", "1a", 0, 0, 0.7269], ["Au", "1b", 0, 0.5, 0.5689], ["Au", "1c", 0.5, 0, 0.2103], ["Al", "1d", 0.5, 0.5, 0.087]], "relaxed_in": "r²SCAN", "starting_structure": "a calculated one from the Alexandria database"}, "values": {"mean_charges_e": {"Ca": 1.37, "Au": -1.72, "Al": -0.34}, "charges_of_unlike_sites_e": {"Ca1": 1.34, "Ca2": 1.38, "Ca3": 1.39, "Ca4": 1.38, "Au1": -1.41, "Au2": -1.45, "Au3": -2.29}, "mean_basin_volumes_Å3": {"Ca": 15.4, "Au": 38.3, "Al": 30.6}}, "ground_state": {"method": "r²SCAN", "program": "our DFT code", "energy_above_hull_meV_per_atom": 58, "magnetic_order": "none"}, "run_times": {"this_property": ["Our DFT code, r²SCAN single point with Bader charges (8 atoms, 432 k-points): 39 s on 4 vCPUs (AMD EPYC)."]}}